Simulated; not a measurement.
{"series": "A metal's adatom takes a ligand from the terrace and desorbs (the metal and its face: Ru on Ru(10-10); the element that it takes: I; its other ligands, which are O atoms: 0; the atoms of that element on the cell's terrace: 1)", "what_changes": "the atoms of that element that it already has", "about": "These values are gathered from the members' own records, and the series may have further members that aren't given here. A pair of members is compared in the methods that have both. The methods disagree on it if two put it in opposite orders, each by more than any stated margin, and it's otherwise too close to tell if one is within that margin. Signs are counted likewise. A percentage is null where the mean size is within the margin. Agreement between methods doesn't show that they're right.", "quantities": [{"quantity": "the barrier to the ligand's uptake, from the lowest earlier minimum, in eV", "methods_and_checks": ["Plane-wave PAW DFT on slabs in the DFT code, with no zero-point terms. A learned potential proposed the structures, r²SCAN+rVV10 converged them, and any other method is a single point on those. This sort of step hasn't been checked against measurements. In a related check of 14 measured bonds of H, O, Cl and I atoms to metals, r²SCAN+rVV10 overbound by a mean 12% (28% in the four with a halogen), where RPBE erred by 5%. The methods' agreement is therefore also counted without them. Each member's path starts from just one arrangement. So a difference of several tenths of an eV, or as much as a barrier itself, may only reflect the side from which the ligand comes, or a missed path."], "members": [{"member": "0", "note": "Its own record lists a doubt. The barrier's saddle is that of the approach across the terrace, with the new bond's atoms still 4.3 Å apart. The new bond forms over another saddle than the barrier's, which r²SCAN+rVV10 puts at +0.10 eV from the surface before the step.", "r²SCAN+rVV10": 0.18, "rev-vdW-DF2": 0.19, "RPBE": 0.19}, {"member": "1", "note": "Its own record lists a doubt. Its path ends 0.35 eV above the lowest adsorbed product found.", "r²SCAN+rVV10": 0.22, "rev-vdW-DF2": 0.2, "RPBE": 0.31}], "agreement": {"margin": 0.03, "rev-vdW-DF2 against r²SCAN+rVV10": {"on_each_member's_sign": {"agree": 2, "disagree": 0}, "on_each_pair's_order": {"agree": 0, "disagree": 0, "too_close_to_tell": 1}, "mean_difference": -0.005, "mean_absolute_difference_as_percent_of_the_mean_size": 7.5, "mean_absolute_difference_in_changes_between_members_as_percent_of_their_mean_size": 75.0}, "RPBE against r²SCAN+rVV10": {"on_each_member's_sign": {"agree": 2, "disagree": 0}, "on_each_pair's_order": {"agree": 1, "disagree": 0}, "mean_difference": 0.05, "mean_absolute_difference_as_percent_of_the_mean_size": 25.0, "mean_absolute_difference_in_changes_between_members_as_percent_of_their_mean_size": 200.0}}}, {"quantity": "the reaction energy of the ligand's uptake, to the lowest adsorbed product found, in eV", "methods_and_checks": ["Plane-wave PAW DFT on slabs in the DFT code, with no zero-point terms. A learned potential proposed the structures, r²SCAN+rVV10 converged them, and any other method is a single point on those. This sort of step hasn't been checked against measurements. In a related check of 14 measured bonds of H, O, Cl and I atoms to metals, r²SCAN+rVV10 overbound by a mean 12% (28% in the four with a halogen), where RPBE erred by 5%. The methods' agreement is therefore also counted without them."], "members": [{"member": "0", "note": "Its own record lists a doubt.", "r²SCAN+rVV10": -0.22, "rev-vdW-DF2": -0.19, "RPBE": -0.26}, {"member": "1", "note": "Its own record lists a doubt.", "r²SCAN+rVV10": -0.16, "rev-vdW-DF2": -0.11, "RPBE": -0.08}], "agreement": {"margin": 0.03, "rev-vdW-DF2 against r²SCAN+rVV10": {"on_each_member's_sign": {"agree": 2, "disagree": 0}, "on_each_pair's_order": {"agree": 1, "disagree": 0}, "mean_difference": 0.04, "mean_absolute_difference_as_percent_of_the_mean_size": 21.1, "mean_absolute_difference_in_changes_between_members_as_percent_of_their_mean_size": 33.3}, "RPBE against r²SCAN+rVV10": {"on_each_member's_sign": {"agree": 2, "disagree": 0}, "on_each_pair's_order": {"agree": 1, "disagree": 0}, "mean_difference": 0.02, "mean_absolute_difference_as_percent_of_the_mean_size": 31.6, "mean_absolute_difference_in_changes_between_members_as_percent_of_their_mean_size": 200.0}}}, {"quantity": "the desorption energy of the lowest adsorbed product found, in eV", "methods_and_checks": ["Plane-wave PAW DFT on slabs in the DFT code, with no zero-point terms. A learned potential proposed the structures, r²SCAN+rVV10 converged them, and any other method is a single point on those. This sort of step hasn't been checked against measurements. In a related check of 14 measured bonds of H, O, Cl and I atoms to metals, r²SCAN+rVV10 overbound by a mean 12% (28% in the four with a halogen), where RPBE erred by 5%. The methods' agreement is therefore also counted without them."], "members": [{"member": "0", "note": "Its own record lists a doubt.", "r²SCAN+rVV10": 6.67, "rev-vdW-DF2": 7.01, "RPBE": 5.58}, {"member": "1", "note": "Its own record lists a doubt.", "r²SCAN+rVV10": 7.19, "rev-vdW-DF2": 7.43, "RPBE": 5.48}], "agreement": {"margin": 0.03, "all methods but RPBE": {"on_each_member's_sign": {"agree": 2, "disagree": 0}, "on_each_pair's_order": {"agree": 1, "disagree": 0}}, "all methods": {"on_each_member's_sign": {"agree": 2, "disagree": 0}, "on_each_pair's_order": {"agree": 0, "disagree": 1}}, "rev-vdW-DF2 against r²SCAN+rVV10": {"on_each_member's_sign": {"agree": 2, "disagree": 0}, "on_each_pair's_order": {"agree": 1, "disagree": 0}, "mean_difference": 0.29, "mean_absolute_difference_as_percent_of_the_mean_size": 4.2, "mean_absolute_difference_in_changes_between_members_as_percent_of_their_mean_size": 19.2}, "RPBE against r²SCAN+rVV10": {"on_each_member's_sign": {"agree": 2, "disagree": 0}, "on_each_pair's_order": {"agree": 0, "disagree": 1}, "mean_difference": -1.4, "mean_absolute_difference_as_percent_of_the_mean_size": 20.2, "mean_absolute_difference_in_changes_between_members_as_percent_of_their_mean_size": 119.2}}}, {"quantity": "the reaction energy, to the product in the gas, in eV", "methods_and_checks": ["Plane-wave PAW DFT on slabs in the DFT code, with no zero-point terms. A learned potential proposed the structures, r²SCAN+rVV10 converged them, and any other method is a single point on those. This sort of step hasn't been checked against measurements. In a related check of 14 measured bonds of H, O, Cl and I atoms to metals, r²SCAN+rVV10 overbound by a mean 12% (28% in the four with a halogen), where RPBE erred by 5%. The methods' agreement is therefore also counted without them."], "members": [{"member": "0", "note": "Its own record lists a doubt.", "r²SCAN+rVV10": 6.45, "rev-vdW-DF2": 6.83, "RPBE": 5.32}, {"member": "1", "note": "Its own record lists a doubt.", "r²SCAN+rVV10": 7.03, "rev-vdW-DF2": 7.31, "RPBE": 5.4}], "agreement": {"margin": 0.03, "all methods but RPBE": {"on_each_member's_sign": {"agree": 2, "disagree": 0}, "on_each_pair's_order": {"agree": 1, "disagree": 0}}, "all methods": {"on_each_member's_sign": {"agree": 2, "disagree": 0}, "on_each_pair's_order": {"agree": 1, "disagree": 0}}, "rev-vdW-DF2 against r²SCAN+rVV10": {"on_each_member's_sign": {"agree": 2, "disagree": 0}, "on_each_pair's_order": {"agree": 1, "disagree": 0}, "mean_difference": 0.33, "mean_absolute_difference_as_percent_of_the_mean_size": 4.9, "mean_absolute_difference_in_changes_between_members_as_percent_of_their_mean_size": 17.2}, "RPBE against r²SCAN+rVV10": {"on_each_member's_sign": {"agree": 2, "disagree": 0}, "on_each_pair's_order": {"agree": 1, "disagree": 0}, "mean_difference": -1.38, "mean_absolute_difference_as_percent_of_the_mean_size": 20.5, "mean_absolute_difference_in_changes_between_members_as_percent_of_their_mean_size": 86.2}}}]}